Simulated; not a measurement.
{"film": "amorphous TiSi₂O₆", "guest": "Ge", "charge": "+2", "method": "Plane-wave PAW DFT in our DFT code, at Γ, in fixed periodic cells with one added atom of the guest. Many starts were proposed by a learned potential, and r²SCAN found every structure here, with a cutoff of 330 eV, coarse grids and a held total spin. Energies are single points at those structures, with a free spin and the program's search for lower electronic states, in r²SCAN, r²SCAN+rVV10 and PBEsol at 570 eV, and in HSE06 and DD-PBE0 at 510 eV. (The cutoffs are smooth, and the program's warnings quote their upper ends, 10% higher.) Another method may prefer another site, spin or path than r²SCAN's. DD-PBE0 is PBE0 with 1/ε∞ of exact exchange, here 0.37. A full shell with a wide gap was tested for a magnetic state only in r²SCAN. There is no spin–orbit coupling, and no thermal or zero-point term. A cell's highest filled and lowest empty Kohn–Sham levels are given where they lie at the guest, shifted for its images, which can put them outside the gap.", "cells": "The film is modelled by 5 periodic cells, with no surface, which were chosen from 8 for a low energy and a wide gap. They were quenched from the melt, with springs to keep hot anions from pairing: 3 by the learned potential NEP89, under 1 GPa, at a median of about 10 K/ps and 2 by the learned potential PET-MAD-S 1.6 at a median of about 300 K/ps. The learned potential PET-MAD-S 1.6 then annealed each briefly and kept whichever of 210 or more local disturbances lowered it, and r²SCAN+rVV10 relaxed it to zero stress. This record uses 2 of them.", "check_against_measurements": "This film and charge haven't been checked. In the method's main check, which it missed, singly charged ions' barriers in SiO₂ and As₂Se₃ were about a quarter too low. Six looser comparisons were from 56% too low to 31% too high, and four disputed or doubtful measurements were missed by factors of 2 to 9.", "known_errors": "Cells' barriers scatter by a median 21% of their mean. A missed chain leaves a barrier too high, and a missed site too low. Searched twice as hard from another seed, 11 barriers under 2.8 eV moved by a mean of 7% (37% at worst). Higher ones are usually too high: 11 moved by a mean of 12% (39% at worst), mostly downwards. The RPA, at r²SCAN's structures, differed from 113 full shells' barriers by a mean of 4%, and VASP's r²SCAN from 14 barriers by 1%. In cells four times as large, 9 barriers at charge +1 moved by a mean of 1.4%, and 3 other saddles weren't found again. Real films have rarer and deeper traps, and other defects, than a few small cells do.", "film_alone": {"atoms_in_a_cell": {"O": 72, "Si": 24, "Ti": 12}, "density_g_per_cm3": 2.47, "r²SCAN_permittivity_at_Γ_as_a_median_of_three_cells": {"static": 5.7, "optical": 2.7}, "gap_at_Γ_eV": {"r²SCAN": 3.78, "r²SCAN+rVV10": 3.78, "PBEsol": 3.38, "HSE06": 5.08, "DD-PBE0": 7.1}}, "definitions": "A cell's barrier is the highest top on the lowest chain of hops found that takes the guest from its lowest site to a site at least 10 Å away, and counts from the lowest site. The search, in r²SCAN, pulled the guest from the low sites in many directions, ran elastic bands between some of them, converged the saddles that mattered, and relaxed to both sides of each. The other methods were run only at the first site and r²SCAN's one or two highest tops, so they can miss their own highest. It's that atom's own barrier, with no field and no other defect. The charge is the whole cell's, and the barrier has no correction for its images. The film's strain energy is that of its atoms as they stand, with the guest taken away, over the untouched film. Its lasting change compares the last site with the first, each emptied and relaxed. Two of the film's atoms count as bonded up to 0.33 Å over their covalent radii's sum, unless both are Si, Ge, B or P and they share two or more N, O or C neighbours. A bond is listed as broken or made only if their distance also changes by over 0.5 Å, and a metal's contacts with metals, Si or Ge aren't listed.", "this_charge's_mean_energy_over_the_stablest_at_mid-gap_eV": {"r²SCAN": 0.0, "HSE06": 0.0}, "mean_barrier_eV": {"r²SCAN": 2.44, "r²SCAN+rVV10": 2.41, "PBEsol": 2.31, "HSE06": 2.46, "DD-PBE0": 2.54}, "methods_spread_percent_of_r²SCAN's": 9, "methods_agree_on_the_cells'_order": true, "rates": {"about": "log₁₀ of the rate a second of such a move, from each method's mean barrier, with an assumed prefactor of 10¹³ a second, no field, and the film and the charge unchanged. An error of 0.2 eV is 1.5 powers of ten at 400 °C.", "100 °C": {"r²SCAN": -20.0, "r²SCAN+rVV10": -19.5, "PBEsol": -18.2, "HSE06": -20.2, "DD-PBE0": -21.3, "r²SCAN's_slowest_and_fastest_cells": [-22.5, -17.4]}, "400 °C": {"r²SCAN": -5.3, "r²SCAN+rVV10": -5.0, "PBEsol": -4.3, "HSE06": -5.4, "DD-PBE0": -6.0, "r²SCAN's_slowest_and_fastest_cells": [-6.7, -3.8]}}, "by_cell": {"cell 1": {"search": "6 paths that a learned potential proposed, 161 pulls and 14 bands met 97 sites and 24 converged saddles, in 7,310 force calls, of which the last 3,810 gained little or nothing.", "barrier_eV": {"r²SCAN": 2.25, "r²SCAN+rVV10": 2.22, "PBEsol": 2.04, "HSE06": 2.35, "DD-PBE0": 2.51}, "r²SCAN": {"lowest_site": {"film's_bonds_changed": "none", "neighbours_Å": "O 1.88, O 1.92, O 2.05", "guest's_Bader_charge_e": 1.38, "cell's_moment_μB": 0, "highest_filled_level": {"over_the_film's_valence_edge_eV": -0.79, "share_on_the_guest": 0.45}, "film's_strain_energy_eV": 2.02, "atoms_within_3.6_Å_of_the_guest_xyz": "O 1.43 1.11 0.51; O 1.11 -0.37 -1.52; O -0.80 1.68 -0.86; O -1.23 -1.77 -1.96; O -0.02 -2.94 0.01; Ti -2.21 2.08 0.34; Ti 2.89 0.29 -0.96; O -3.07 0.53 0.39; O -0.88 2.49 1.72; Ti 0.25 -1.38 -2.89; Si -1.47 -2.79 -0.70; Ti 1.32 2.26 1.92; O -2.57 -2.13 0.27; Ti 0.14 2.99 -1.88"}, "highest_top": {"distance_from_the_lowest_site_Å": 6.7, "film's_bonds_changed_since_then": {"made": {"Ti–O": 2}}, "neighbours_Å": "O 1.78, O 2.23", "guest's_Bader_charge_e": 1.4, "cell's_moment_μB": 0, "film's_strain_energy_eV": 2.95, "atoms_within_3.6_Å_of_the_guest_xyz": "O -0.71 -1.06 1.24; O 0.71 1.61 1.38; O -0.02 2.67 -0.84; Si 1.28 2.52 0.11; O -2.30 1.78 -0.08; O -2.47 -1.26 -1.01; O 2.37 1.62 -0.71; Ti -2.61 -1.43 0.83; O 2.26 -0.96 -1.97; O 0.47 -2.88 -1.60; Ti 2.32 0.77 -2.40; O 0.78 1.12 -3.17; Si -1.60 2.91 -1.01; Ti -0.05 -2.18 2.79"}, "hops": [{"top_eV": 1.15, "neighbours_at_the_top_Å": "O 1.79, O 2.20", "next_site_eV": 0.93, "neighbours_there_Å": "O 1.78, O 2.36", "guest_moves_Å": 2.1, "film's_largest_move_Å": 0.9, "lesser_sites_passed": 1}, {"top_eV": 1.64, "neighbours_at_the_top_Å": "O 1.84", "next_site_eV": 1.44, "neighbours_there_Å": "O 1.85, O 2.19, O 2.43", "guest_moves_Å": 1.7, "film's_largest_move_Å": 1.1, "lesser_sites_passed": 2}, {"top_eV": 2.03, "neighbours_at_the_top_Å": "O 2.13, O 2.17, O 2.27, O 2.42", "next_site_eV": 1.29, "neighbours_there_Å": "O 1.82, O 1.97, O 2.40", "guest_moves_Å": 2.6, "film's_largest_move_Å": 1.6, "lesser_sites_passed": 1}, {"top_eV": 2.25, "neighbours_at_the_top_Å": "O 1.78, O 2.23", "next_site_eV": 0.56, "neighbours_there_Å": "O 1.85, O 1.97", "guest_moves_Å": 3.5, "film's_largest_move_Å": 1.4}, {"top_eV": 1.44, "neighbours_at_the_top_Å": "O 1.81, O 1.93", "next_site_eV": 0.85, "neighbours_there_Å": "O 1.84, O 1.98, O 2.03, Si 2.91", "guest_moves_Å": 2.3, "film's_largest_move_Å": 0.9}, {"top_eV": 1.32, "neighbours_at_the_top_Å": "O 1.80, O 1.97", "next_site_eV": 0.01, "neighbours_there_Å": "O 1.89, O 2.00, O 2.08", "guest_moves_Å": 2.1, "film's_largest_move_Å": 0.6}], "film's_bonds_changed_at_the_end": "none", "lasting_change_in_the_film_eV": 0.0}}, "cell 2": {"search": "5 paths that a learned potential proposed, 170 pulls (4 of them drawing together atoms of the film that had lost a bond) and 11 bands met 89 sites and 20 converged saddles, in 7,275 force calls, of which the last 3,675 gained little or nothing.", "barrier_eV": {"r²SCAN": 2.63, "r²SCAN+rVV10": 2.61, "PBEsol": 2.59, "HSE06": 2.57, "DD-PBE0": 2.57}, "r²SCAN": {"lowest_site": {"film's_bonds_changed": {"broken": {"Si–O": 1, "Ti–O": 1}, "made": {"Ti–O": 2, "Si–O": 1}}, "neighbours_Å": "O 1.75, O 2.07", "guest's_Bader_charge_e": 1.42, "cell's_moment_μB": 0, "film's_strain_energy_eV": 4.04, "atoms_within_3.6_Å_of_the_guest_xyz": "O 1.48 -0.06 -0.93; O -0.94 1.37 -1.24; O -1.02 2.13 1.64; Si 3.10 0.03 -0.77; Si -0.09 2.50 -2.16; Ti -2.86 1.03 -1.32; O 1.31 2.84 -1.44; O -3.48 -0.51 -0.30; O 3.43 -0.34 0.77; O 0.79 -1.98 2.83"}, "highest_top": {"distance_from_the_lowest_site_Å": 3.0, "film's_bonds_changed_since_then": {"broken": {"Ti–O": 3, "Si–O": 1}, "made": {"Ti–O": 1}}, "neighbours_Å": "O 1.79, O 2.06", "guest's_Bader_charge_e": 1.45, "cell's_moment_μB": 0, "lowest_empty_level": {"over_the_film's_valence_edge_eV": 2.18, "share_on_the_guest": 0.7}, "film's_strain_energy_eV": 5.12, "atoms_within_3.6_Å_of_the_guest_xyz": "O 0.66 1.47 0.78; O 0.22 0.85 -1.86; O 0.80 -1.58 -2.28; Si 2.23 1.79 1.23; Si 0.94 -0.18 -3.04; Si -0.72 2.15 -2.41; O 3.19 1.14 0.12; O -0.86 3.13 -1.15"}, "hops": [{"top_eV": 1.0, "neighbours_at_the_top_Å": "O 1.72, O 2.17", "next_site_eV": 0.59, "neighbours_there_Å": "O 1.72, O 2.18", "guest_moves_Å": 3.1, "film's_largest_move_Å": 1.8, "lesser_sites_passed": 2}, {"top_eV": 2.63, "neighbours_at_the_top_Å": "O 1.79, O 2.06", "next_site_eV": 0.68, "neighbours_there_Å": "O 1.93, O 2.10, O 2.16", "guest_moves_Å": 1.0, "film's_largest_move_Å": 1.9, "lesser_sites_passed": 2}, {"top_eV": 1.27, "neighbours_at_the_top_Å": "O 1.97, O 2.00", "next_site_eV": 0.58, "neighbours_there_Å": "O 1.91, O 2.07, O 2.08", "guest_moves_Å": 2.4, "film's_largest_move_Å": 0.7}, {"top_eV": 1.57, "neighbours_at_the_top_Å": "O 1.92, O 2.00", "next_site_eV": 0.32, "neighbours_there_Å": "O 1.74, O 2.11, O 2.45", "guest_moves_Å": 5.2, "film's_largest_move_Å": 1.3, "lesser_sites_passed": 3}, {"top_eV": 1.74, "neighbours_at_the_top_Å": "O 1.82, O 2.12", "next_site_eV": 1.1, "neighbours_there_Å": "O 1.97, O 2.09, O 2.10", "guest_moves_Å": 3.6, "film's_largest_move_Å": 1.2, "lesser_sites_passed": 3}, {"top_eV": 1.43, "neighbours_at_the_top_Å": "O 1.95, O 2.04", "next_site_eV": 0.82, "neighbours_there_Å": "O 1.95, O 2.01, O 2.23", "guest_moves_Å": 1.7, "film's_largest_move_Å": 0.6}], "film's_bonds_changed_at_the_end": {"broken": {"Ti–O": 1, "Si–O": 1}, "made": {"Si–O": 1, "Ti–O": 2}}, "lasting_change_in_the_film_eV": -2.39}}}, "run_times": ["further relaxations at one charge, in r²SCAN at the searches' cutoff, in our DFT code, 2 runs (109 atoms): 67 to 68 s each on one H100.", "a stretch of the search for hops, in r²SCAN at the searches' cutoff, in our DFT code, 4 runs (109 atoms): 388 to 446 s each on one H100.", "searches for saddles and their ends with a learned potential, and not DFT, 4 runs (109 atoms): 167 to 334 s each on one shared H100.", "saddles from proposed paths, in r²SCAN at the searches' cutoff, in our DFT code, 2 runs (109 atoms): 59 to 87 s each on one H100.", "bands that could complete a lower chain, in r²SCAN at the searches' cutoff, in our DFT code, 2 runs (109 atoms): 34 to 35 s each on one H100.", "single points in r²SCAN, with the search for lower states, in our DFT code, 7 runs (108 to 109 atoms): 222 to 1,057 s each on 8 vCPUs (AMD EPYC 9755).", "single points in r²SCAN, then r²SCAN+rVV10, then PBEsol, with the search for lower states, in our DFT code, 4 runs (109 atoms): 166 to 289 s each on 8 vCPUs (AMD EPYC 9755).", "single points in HSE06, then DD-PBE0, with the search for lower states, in our DFT code, 4 runs (109 atoms): 16 to 27 s each on one H100.", "relaxations of the film with the guest taken out, in r²SCAN at the searches' cutoff, in our DFT code, 2 runs (108 atoms): 210 to 488 s each on 4 vCPUs (AMD EPYC 9755)."]}